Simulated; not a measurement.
{"formula": "Ca3Cr2(SeO3)6", "space_group": "R-3c", "property": "effective masses", "method": {"name": "r²SCAN+U without spin–orbit coupling or phonons, as the bare bands' conductivity masses, averaged over each edge's carriers at 300 K", "program": "The DFT code and BoltzTraP2 26.3.1"}, "notes": ["A carrier's mass is the harmonic mean over directions.", "The distance to the next band is the least at one k-point, among the states within 0.1 eV of the edge.", "A density-of-states mass is that of one band with both spins which would hold as many carriers.", "The moments are held in their order, which a real crystal may have lost at 300 K. Another order, even of nearly the same energy, can halve or double a heavy mass.", "These masses can depend strongly on the U, and with the same U two codes differed by a quarter in one of our tests. Real carriers in such a crystal may hop as small polarons, which are left out.", "Coordinates of k are in the reciprocal axes of the conventional cell.", "The remaining notes are on the crystal's structure and ground state.", "In our tests on oxides, the gap in r²SCAN with a U missed measured ones by 0.5 eV on average, and was about as often too wide as too narrow.", "r²SCAN+U can choose the wrong magnetic order, or give one to a crystal that really has none."], "caution": "Some of these results are doubtful; see the notes after them.", "values": {"electron_mass_mₑ": 7.6, "electron_masses_by_direction_mₑ": {"in the ab plane": 7.3, "along c": 8.4}, "electron_density_of_states_mass_mₑ": 7.2, "effective_density_of_conduction_states_at_300_K_per_cm3": 4.9e+20, "conduction_bottom_at": "zone-boundary point k = (0, 0.5, 1)", "distance_to_the_next_conduction_band_of_its_spin_eV": 0.0, "distance_to_the_conduction_bottom_of_the_other_spin_eV": 0.51, "hole_mass_mₑ": 6.6, "hole_masses_by_direction_mₑ": {"in the ab plane": 6.0, "along c": 8.2}, "hole_density_of_states_mass_mₑ": 5.4, "effective_density_of_valence_states_at_300_K_per_cm3": 3.2e+20, "valence_top_at": "zone-boundary point k = (0, 0.5, 1)", "distance_to_the_next_valence_band_of_its_spin_eV": 0.0, "distance_to_the_valence_top_of_the_other_spin_eV": 0.48}, "structure": {"cell": {"a": 8.497, "c": 38.855}, "sites": [["Ca", "18e", 0.4102, 0, 0.25], ["Cr", "6a", 0, 0, 0.25], ["Cr", "6b", 0, 0, 0], ["Se", "36f", 0.0095, 0.2949, 0.8035], ["O", "36f", 0.0597, 0.207, 0.0312], ["O", "36f", 0.06, 0.2286, 0.3908], ["O", "36f", 0.0949, 0.2186, 0.2195]], "relaxed_in": "r²SCAN+U (U = 1 eV on Cr)", "starting_structure": "a guess, made by putting other elements into another crystal's structure, and relaxing or resizing it with learned potentials"}, "ground_state": {"method": "r²SCAN+U", "program": "dft", "energy_above_hull_meV_per_atom": 0, "magnetic_order": "ferromagnetic", "kind_of_order_is_decided_in_this_method": false}, "notes_on_the_results": {"notes": ["The remaining notes are on the crystal's structure and ground state.", "The magnetic order is undecided, since the lowest states are too close to rank with confidence.", "The gap depends on the order: in r²SCAN+U and on the same k-points, another state, with opposed spins and no net moment, has a gap that is 0.09 eV wider."], "on_the_method": {"known_error": "We have no test on magnets or on bands as narrow as its electrons' and holes', whose masses depend strongly on the functional and the U, and whose real carriers often hop as small polarons."}}, "run_times": {"this_property": ["r²SCAN+U single point with band energies, 8 runs (58 atoms, 64 k-points, spin-polarised): from 41 s (bands at 1 k-point) to 8.4 min (bands at 160 k-points) on 16 vCPUs (Intel Xeon), summing to 37 min.", "BoltzTraP2, band interpolation and Boltzmann transport (58 atoms, 17 bands, 199 irreducible k-points): 5 s on 4 vCPUs (AMD EPYC).", "Together these used 10 vCPU-hours."]}}